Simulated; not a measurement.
{"formula": "K2Hg3Ge2S8", "space_group": "C2", "property": "dielectric response", "method": {"name": "r²SCAN perturbation theory for the field, and r²SCAN+rVV10 finite displacements for the vibrations, at 0 K", "program": "dft", "known_error": "In our tests against measurements, in r²SCAN, electronic permittivities of main-group and closed-shell compounds were typically 4% too high (65 crystals), and static ones under 20 were 4% off (85, mostly measured at room temperature)."}, "notes": ["The indices and the reflectance, at normal incidence, hold well below the gap and above the vibrations, and the polarisability is by Clausius and Mossotti's relation. A single permittivity is a mean over directions, and the single index and the reflectance follow from the mean electronic permittivity. The principal indices are listed lowest first, and the birefringence is their spread.", "Tensors have x along a and y in the plane of a and b, and a Born tensor is that of the atom at its site's listed position, with a row for each direction of the field. An element's sites are numbered in the structure's order.", "The listed frequencies are harmonic, at Γ and transverse, with each degenerate set given once. Stability away from Γ wasn't calculated.", "The static permittivity is for a cell that keeps its shape, so it leaves out any part from a piezoelectric strain.", "The values leave out spin–orbit coupling.", "The remaining notes are on the crystal's structure and ground state.", "The gap in r²SCAN+rVV10 is typically 20 to 30% too narrow, by our tests."], "values": {"static_permittivity": 9.72, "electronic_permittivity": 5.09, "ionic_permittivity": 4.63, "refractive_index": 2.26, "principal_refractive_indices": [2.112, 2.254, 2.395], "birefringence": 0.283, "reflectance_below_the_gap": 0.149, "electronic_polarisability_Å3_per_formula_unit": 52.9, "static_permittivity_tensor": [[11.5, 0, 0.03], [0, 8.97, 0], [0.03, 0, 8.71]], "electronic_permittivity_tensor": [[5.46, 0, 0.33], [0, 4.46, 0], [0.33, 0, 5.36]], "born_charges_e": [{"site": "K", "mean": 1.22, "tensor": [[1.2, 0.12, -0.08], [0.04, 1.26, 0.07], [-0.08, 0.04, 1.19]]}, {"site": "Hg1", "mean": 2.11, "tensor": [[2.72, 0, -0.3], [0, 1.63, 0], [0.07, 0, 1.96]]}, {"site": "Hg2", "mean": 2.06, "tensor": [[2.69, 0, 0.5], [0, 1.4, 0], [-0.12, 0, 2.09]]}, {"site": "Hg3", "mean": 1.76, "tensor": [[1.94, 0, -0.01], [0, 0.91, 0], [0.76, 0, 2.43]]}, {"site": "Ge", "mean": 2.9, "tensor": [[2.92, -0.46, 0.6], [-0.29, 2.84, 0.61], [-0.18, -0.8, 2.92]]}, {"site": "S1", "mean": -1.69, "tensor": [[-2.02, -0.38, 0], [-0.48, -1.45, 0.36], [0.21, 0.3, -1.58]]}, {"site": "S2", "mean": -1.81, "tensor": [[-2.13, -0.65, -0.06], [-0.7, -1.48, -0.01], [-0.1, -0.01, -1.8]]}, {"site": "S3", "mean": -1.54, "tensor": [[-1.4, 0.19, -0.35], [0.12, -1.07, 0.31], [-0.28, 0.62, -2.15]]}, {"site": "S4", "mean": -2.04, "tensor": [[-2.24, 0.02, -0.2], [-0.02, -2.07, 0.83], [0.07, 0.43, -1.82]]}], "infrared_active_frequencies_cm-1": [34, 35, 39, 50, 52, 60, 60, 66, 71, 77, 78, 82, 96, 107, 111, 113, 133, 136, 146, 147, 148, 153, 163, 164, 191, 192, 200, 202, 266, 291, 299, 311, 317, 348, 356, 364, 367, 370, 381, 382, 416, 417], "permittivity_that_each_adds": [0.0, 0.4, 0.08, 0.03, 0.27, 0.24, 0.06, 0.23, 0.02, 0.17, 0.32, 0.05, 0.01, 0.32, 0.06, 0.38, 0.01, 0.15, 0.08, 0.0, 0.0, 0.14, 0.0, 0.01, 0.05, 0.29, 0.35, 0.02, 0.01, 0.0, 0.06, 0.24, 0.0, 0.05, 0.01, 0.09, 0.1, 0.08, 0.11, 0.01, 0.05, 0.06], "other_optical_frequencies_cm-1": [], "highest_polar_longitudinal_frequency_cm-1": 428}, "structure": {"cell": {"a": 9.722, "b": 8.187, "c": 9.668, "beta": 93.86}, "sites": [["K", "4c", 0.2244, 0, 0.737], ["Hg", "2a", 0, 0.324, 0], ["Hg", "2a", 0, 0.8099, 0], ["Hg", "2b", 0, 0.6384, 0.5], ["Ge", "4c", 0.235, 0.4973, 0.7664], ["S", "4c", 0.0411, 0.3506, 0.7548], ["S", "4c", 0.0761, 0.8428, 0.2424], ["S", "4c", 0.2374, 0.6429, 0.5698], ["S", "4c", 0.2503, 0.1453, 0.0466]], "relaxed_in": "r²SCAN+rVV10", "starting_structure": "a measured one from the Crystallography Open Database"}, "ground_state": {"method": "r²SCAN+rVV10", "program": "dft", "energy_above_hull_meV_per_atom": 0, "magnetic_order": "none"}, "notes_on_the_results": {"notes": ["Of the 4.63 that the ions add to the mean permittivity, 0.40 comes from the vibration at 35 cm⁻¹ (kinetic energy 84% Hg and 13% S) and 0.38 from that at 113 cm⁻¹ (60% K, 21% Ge and 17% S). The polar vibrations' mean frequency, weighted by what each adds and taken over inverse squares, is 75 cm⁻¹.", "The lowest optical vibration's kinetic energy is 95% Hg, and the highest one's 72% S and 28% Ge."]}, "run_times": {"this_property": ["r²SCAN+rVV10 finite-difference Γ-point phonons with their ground state (15 atoms, 48 k-points): 4.0 min on 16 vCPUs (AMD EPYC).", "r²SCAN DFPT permittivity and Born charges with their ground state (15 atoms, 48 k-points, further k-points of its own for the field's response): 45 s on 16 vCPUs (AMD EPYC).", "Together these used 77 vCPU-minutes."]}}